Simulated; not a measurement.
{"formula": "Pd2HfTe3", "space_group": "P2_1/m", "property": "plasma frequency and Fermi velocity", "method": {"name": "r²SCAN+rVV10", "program": "The DFT code and BoltzTraP2 26.3.1", "known_error": "In our tests on 28 metals, its plasma frequencies missed the measured ones by 13% in the median and were mostly too high, most of all in the magnets Fe and FeSn, at 1.7 and 2.6 times the measured."}, "notes": ["BoltzTraP2 interpolated the bands from 497 irreducible k-points. The sums over the Fermi surface are at 300 K, without spin–orbit coupling. The plasma frequency is Drude's, unscreened. All electrons are taken to have one mean free path λ, which isn't calculated. Correlations that make electrons heavier are left out."], "values": {"plasma_frequency_eV": 2.57, "rms_fermi_velocity_1e5_m_per_s": 3.2, "resistivity_times_mean_free_path_1e-16_ohm_m2": 26.2, "lowest_plasma_frequency_eV": 1.43, "highest_plasma_frequency_eV": 3.56, "resistivity_times_mean_free_path_along_best_axis_1e-16_ohm_m2": 14.3, "resistivity_times_mean_free_path_along_worst_axis_1e-16_ohm_m2": 76.0}, "structure": {"cell": {"a": 7.504, "b": 3.962, "c": 10.583, "beta": 103.6}, "sites": [["Pd", "2e", 0.0608, 0.25, 0.4295], ["Pd", "2e", 0.5991, 0.25, 0.0881], ["Hf", "2e", 0.1994, 0.25, 0.705], ["Te", "2e", 0.5779, 0.25, 0.8289], ["Te", "2e", 0.7011, 0.25, 0.4815], ["Te", "2e", 0.9718, 0.25, 0.1653]], "relaxed_in": "r²SCAN+rVV10", "starting_structure": "a calculated one from the Alexandria database"}, "ground_state": {"method": "r²SCAN+rVV10", "program": "dft", "energy_above_hull_meV_per_atom": 63, "magnetic_order": "none"}, "notes_on_the_results": {"notes": ["The plasma frequency is 3.56 eV along b, 2.27 at 5° from a and 1.43 at 5° from the normal to the ab plane, with a root mean square of 2.57. On their own k-mesh, these sums have 0.63 states per eV and atom at the Fermi level.", "The resistivity times λ is 14.3 × 10⁻¹⁶ Ω m² along b, 32.1 at 2° from a and 76.0 at 2° from the normal to the ab plane, with a harmonic mean of 26.2."]}, "run_times": {"this_property": ["r²SCAN+rVV10 single point with band energies, 5 runs (12 atoms, 144 k-points): from 19 s (bands at 77 k-points) to 45 s (bands at 497 k-points) on 16 vCPUs (Intel Xeon), summing to 2.8 min.", "BoltzTraP2, band interpolation and Boltzmann transport, 3 runs (12 atoms, 8 bands): from 2 s (77 irreducible k-points) to 3 s (497 irreducible k-points) on 4 vCPUs (AMD EPYC), summing to 7 s.", "Together these used 46 vCPU-minutes."]}}